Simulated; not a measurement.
{"formula": "EuPt4Ag", "space_group": "F-43m", "property": "Mössbauer parameters", "of": {"nucleus": "151Eu"}, "method": {"name": "r²SCAN", "program": "dft", "known_error": "In our tests its isomer shifts missed 26 measured ones by 1.3 mm/s on average, of a range of 14."}, "notes": ["The parameters are for atoms at rest. Velocities are for the γ ray of 21.54 keV.", "The isomer shift is against EuF₃, from the density at the nucleus by a straight line that is fitted to the measured shifts of 26 sites. It spreads the shifts of Eu(II) about half as widely again as they are measured. For Eu(III) it has held only in oxides and a fluoride. Beside Cl and Br, r²SCAN left that ion partly divalent, and its shift 4 mm/s too low.", "In a metal, Eu that is really trivalent or of intermediate valence can come out too nearly divalent, with a shift that is several mm/s too low.", "The values leave out spin–orbit coupling.", "The remaining notes are on the crystal's structure and ground state.", "r²SCAN puts Eu's filled 4f levels too high, which narrows the gap of a compound of divalent Eu or closes it, and its volume can be 5% too small. It also binds trivalent Eu too weakly, by about 0.6 eV for each Eu atom beyond its usual error, in our test against measurement.", "r²SCAN can choose the wrong magnetic order in a metal."], "caution": "The crystal's structure or ground state is in some doubt; see the notes after the results.", "values": {"sites": {"Eu": {"isomer_shift_mm_per_s": -5.6, "quadrupole_coupling_mm_per_s": 0}}}, "structure": {"cell": {"a": 7.585}, "sites": [["Eu", "4a", 0, 0, 0], ["Pt", "16e", 0.6247, 0.6247, 0.6247], ["Ag", "4c", 0.25, 0.25, 0.25]], "relaxed_in": "r²SCAN", "starting_structure": "a calculated one from the Alexandria database"}, "ground_state": {"method": "r²SCAN", "program": "dft", "energy_above_hull_meV_per_atom": 0, "magnetic_order": "ferromagnetic", "kind_of_order_is_decided_in_this_method": false}, "notes_on_the_results": {"notes": ["No hyperfine field is given, since in our tests at Eu and Gd its contact part was 3 to 8 times the whole measured field.", "The remaining notes are on the crystal's structure and ground state.", "The magnetic order is undecided, since the lowest states are too close to rank with confidence."]}, "run_times": {"this_property": ["r²SCAN single point with electric field gradients (6 atoms, 15×15×15 k-mesh, spin-polarised): 25 s on 16 vCPUs (AMD EPYC).", "r²SCAN single point with electric field gradients (6 atoms, 12×12×12 k-mesh, spin-polarised): 2.4 min on 4 vCPUs (Intel Xeon).", "Together these used 16 vCPU-minutes."]}}